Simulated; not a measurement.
{"series": "Capture at the levels of C_O–Fe_Ga in β-Ga₂O₃", "what_changes": "the charge", "about": "These values are gathered from the members' own records, and the series may have further members that aren't given here. A pair of members is compared in the methods that have both. The methods disagree on it if two put it in opposite orders, each by more than any stated margin, and it's otherwise too close to tell if one is within that margin. Signs are counted likewise. A percentage is null where the mean size is within the margin. Agreement between methods doesn't show that they're right.", "quantities": [{"quantity": "the level above the valence band, in eV", "methods_and_checks": ["DFT, in supercells of 120 to 224 sites, with the screened hybrid HSE06, r²SCAN with 1/ε∞ of exact exchange (DD-r²SCAN), the middle-range hybrid HISS and plain r²SCAN. Each has its own band edges and its own curves, along the line between the two charges' minima. A small v is a vacancy. HSE06's levels passed their lab check, missing 55 measured ones, mostly in Si, Ge and GaN, by 0.13 eV on average (10% of the gap), while HISS's and r²SCAN's failed it. HSE06's differences within a host missed by 0.14 eV, nearly their own mean size, its only three in oxides were about 0.4 eV too shallow, and no gate oxide or silicon nitride was checked."], "members": [{"member": "(+3/+2)", "note": "It lies on site 2 of Ga's 2 kinds (6 O at a mean 2.00 Å in the crystal) and site 3 of O's 3 kinds (3 Ga at a mean 1.87 Å in the crystal). +2 is never the stable charge. Its own record has further notes. In C_O–Fe_Ga(+3), C has left its site. In C_O–Fe_Ga(+3), Fe has left its site. In C_O–Fe_Ga(+2), C has left its site.", "HSE06": 2.54, "DD-r²SCAN": 3.41, "HISS": 3.39, "r²SCAN": 1.16}, {"member": "(+1/0)", "note": "It lies on site 2 of Ga's 2 kinds (6 O at a mean 2.00 Å in the crystal) and site 3 of O's 3 kinds (3 Ga at a mean 1.87 Å in the crystal). Its own record has further notes.", "HSE06": 2.69, "DD-r²SCAN": 3.37, "HISS": 3.25, "r²SCAN": 2.08}, {"member": "(0/-1)", "note": "It lies on site 2 of Ga's 2 kinds (6 O at a mean 2.00 Å in the crystal) and site 3 of O's 3 kinds (3 Ga at a mean 1.87 Å in the crystal). Its own record has further notes.", "HSE06": 3.42, "DD-r²SCAN": 4.01, "HISS": 4.06, "r²SCAN": 2.26}], "agreement": {"margin": 0.03, "all methods": {"on_each_member's_sign": {"disagree": 0}}, "DD-r²SCAN against HSE06": {"on_each_member's_sign": {"disagree": 0}, "mean_difference": 0.713, "mean_absolute_difference_as_percent_of_the_mean_size": 24.7, "mean_absolute_difference_in_changes_between_members_as_percent_of_their_mean_size": 31.8}, "HISS against HSE06": {"on_each_member's_sign": {"disagree": 0}, "mean_difference": 0.683, "mean_absolute_difference_as_percent_of_the_mean_size": 23.7, "mean_absolute_difference_in_changes_between_members_as_percent_of_their_mean_size": 33.0}, "r²SCAN against HSE06": {"on_each_member's_sign": {"disagree": 0}, "on_each_pair's_order": {"disagree": 0}, "mean_difference": -1.05, "mean_absolute_difference_as_percent_of_the_mean_size": 36.4, "mean_absolute_difference_in_changes_between_members_as_percent_of_their_mean_size": 87.5}}}, {"quantity": "the mean of the two charges' relaxation energies, in eV", "methods_and_checks": ["DFT, in supercells of 120 to 224 sites, with the screened hybrid HSE06, r²SCAN with 1/ε∞ of exact exchange (DD-r²SCAN), the middle-range hybrid HISS and plain r²SCAN. Each has its own band edges and its own curves, along the line between the two charges' minima. A small v is a vacancy. These missed their lab check: 20 in HSE06, mostly in GaN, were too large by 0.17 eV on average (53% of their mean), as an offset and not a factor, though changes within a host were good to 28%."], "members": [{"member": "(+3/+2)", "note": "It lies on site 2 of Ga's 2 kinds (6 O at a mean 2.00 Å in the crystal) and site 3 of O's 3 kinds (3 Ga at a mean 1.87 Å in the crystal). +2 is never the stable charge. Its own record has further notes. In C_O–Fe_Ga(+3), C has left its site. In C_O–Fe_Ga(+3), Fe has left its site. In C_O–Fe_Ga(+2), C has left its site.", "HSE06": 1.42, "DD-r²SCAN": 1.53, "HISS": 1.59, "r²SCAN": 1.1}, {"member": "(+1/0)", "note": "It lies on site 2 of Ga's 2 kinds (6 O at a mean 2.00 Å in the crystal) and site 3 of O's 3 kinds (3 Ga at a mean 1.87 Å in the crystal). Its own record has further notes.", "HSE06": 0.96, "DD-r²SCAN": 1.05, "HISS": 1.05, "r²SCAN": 0.87}, {"member": "(0/-1)", "note": "It lies on site 2 of Ga's 2 kinds (6 O at a mean 2.00 Å in the crystal) and site 3 of O's 3 kinds (3 Ga at a mean 1.87 Å in the crystal). Its own record has further notes. r²SCAN's rests on an extended curve.", "HSE06": 1.65, "DD-r²SCAN": 1.71, "HISS": 1.58}]}, {"quantity": "the classical barrier to capturing an electron, in eV, where the level is in the gap and the curves give one under 2.5", "methods_and_checks": ["DFT, in supercells of 120 to 224 sites, with the screened hybrid HSE06, r²SCAN with 1/ε∞ of exact exchange (DD-r²SCAN), the middle-range hybrid HISS and plain r²SCAN. Each has its own band edges and its own curves, along the line between the two charges' minima. A small v is a vacancy. These missed their lab check: half of 16 in HSE06 were 0.12 to 2.3 eV where the measured activation energy is under 0.09, so a high one doesn't show that the real capture is slow."], "members": [{"member": "(+3/+2)", "note": "It lies on site 2 of Ga's 2 kinds (6 O at a mean 2.00 Å in the crystal) and site 3 of O's 3 kinds (3 Ga at a mean 1.87 Å in the crystal). +2 is never the stable charge. Its own record has further notes. In C_O–Fe_Ga(+3), C has left its site. In C_O–Fe_Ga(+3), Fe has left its site. In C_O–Fe_Ga(+2), C has left its site. DD-r²SCAN's and r²SCAN's rest on an extended curve.", "HSE06": 0.05, "DD-r²SCAN": 0.0}, {"member": "(+1/0)", "note": "It lies on site 2 of Ga's 2 kinds (6 O at a mean 2.00 Å in the crystal) and site 3 of O's 3 kinds (3 Ga at a mean 1.87 Å in the crystal). Its own record has further notes. r²SCAN's rests on an extended curve.", "HSE06": 0.08, "r²SCAN": 0.0}, {"member": "(0/-1)", "note": "It lies on site 2 of Ga's 2 kinds (6 O at a mean 2.00 Å in the crystal) and site 3 of O's 3 kinds (3 Ga at a mean 1.87 Å in the crystal). Its own record has further notes. HSE06's, DD-r²SCAN's, HISS's and r²SCAN's rest on an extended curve.", "HISS": 0.02}]}, {"quantity": "the classical barrier to capturing a hole, in eV, where the level is in the gap and the curves give one under 2.5", "methods_and_checks": ["DFT, in supercells of 120 to 224 sites, with the screened hybrid HSE06, r²SCAN with 1/ε∞ of exact exchange (DD-r²SCAN), the middle-range hybrid HISS and plain r²SCAN. Each has its own band edges and its own curves, along the line between the two charges' minima. A small v is a vacancy. These missed their lab check: half of 16 in HSE06 were 0.12 to 2.3 eV where the measured activation energy is under 0.09, so a high one doesn't show that the real capture is slow."], "members": [{"member": "(+3/+2)", "note": "It lies on site 2 of Ga's 2 kinds (6 O at a mean 2.00 Å in the crystal) and site 3 of O's 3 kinds (3 Ga at a mean 1.87 Å in the crystal). +2 is never the stable charge. Its own record has further notes. In C_O–Fe_Ga(+3), C has left its site. In C_O–Fe_Ga(+3), Fe has left its site. In C_O–Fe_Ga(+2), C has left its site.", "r²SCAN": 0.01}, {"member": "(+1/0)", "note": "It lies on site 2 of Ga's 2 kinds (6 O at a mean 2.00 Å in the crystal) and site 3 of O's 3 kinds (3 Ga at a mean 1.87 Å in the crystal). Its own record has further notes."}, {"member": "(0/-1)", "note": "It lies on site 2 of Ga's 2 kinds (6 O at a mean 2.00 Å in the crystal) and site 3 of O's 3 kinds (3 Ga at a mean 1.87 Å in the crystal). Its own record has further notes. HSE06's is not found, as the level stops moving."}]}]}